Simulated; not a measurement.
{"material": "amorphous SiO₂/largely crystalline HfO₂ with an oxide layer of 50% Ag and 50% Sn", "family": "dipole layers between amorphous silica and largely crystalline hafnia", "design": {"dopant": "Ag", "codopant": "Sn", "share": 50}, "added_cations_1e14_per_cm2": {"Ag": 3.63, "Sn": 3.63}, "method": "Learned potentials made this structure. NEP89 quenched the two films, and PET-MAD relaxed them, and then, with every mass set to 25 u, melted the middle of the stack at 5000 K, held it at 3200 K for 4.5 ps, cooled it to 1400 K in 9 ps and then to 100 K, and relaxed it. r²SCAN at 500 eV (PAW, Γ point, dipole correction) then relaxed it for up to 12 steps, towards 0.12 eV/Å. Atoms tagged 0 stayed where the potentials put them, and those tagged 2 moved as one body. The undoped stacks' and crystalline oxides' values were calculated beforehand in the DFT code, with the same PAW files. A threshold shift is the vacuum step of a blank, which is the same stack with a layer of HfO₂, less this stack's.", "check_against_measurements": "This method missed its check: for six elements, differences between mean shifts were 0.32 V off, where 0.25 was allowed and predicting no change gives 0.44. That supports a large change's direction, and not its size. The other quantities are unchecked. No measured shift was compared for Ag. No measured shift was compared for Sn.", "limits": "There is no silicon channel, gate metal or fixed charge, and the layer was put at the interface by hand. The potentials have no explicit long-range electrostatics. PET-MAD's energies favour large dipoles more than r²SCAN's do, so it probably exaggerates differences between layers. The slab's free faces can set its gap. The melt's height is fixed by an assumed volume for each oxide, which the added thickness mostly repeats.", "note": "This is one small glass. Its step scatters from glass to glass by 0.6 to 1.2 V, depending on the layer, so only the mean of many is a prediction. A state's shares are as the DFT code divides it among the atoms, and another division would give other shares.", "zero_of_the_shifts": "The blank only adds HfO₂ to HfO₂, which should shift nothing, yet its vacuum step lies 0.26 ± 0.05 V from that of the stack with no layer, for an unknown cause. So the zero of these shifts is unsure by about that much, and those from the blank were mostly more negative than the measured ones.", "threshold_shift_of_all_cells_V": {"mean": -0.548, "standard_error": 0.089, "cells": 108, "mean_from_the_stack_with_no_layer": -0.274}, "left_out_of_the_mean_because": "the gap was under 0.2 eV", "r2SCAN": {"vacuum_step_hafnia_less_silica_eV": 0.045, "slab_gap_eV": 0.049, "highest_filled_state_shares": {"O": 0.96, "Si": 0.0, "Hf": 0.04, "Sn": 0.0, "Ag": 0.0}, "lowest_empty_state_shares": {"O": 0.5, "Si": 0.01, "Hf": 0.02, "Sn": 0.14, "Ag": 0.33}, "threshold_shift_V": -0.996, "largest_force_left_eV_per_angstrom": 0.116, "dopants": {"Ag": {"effective_coordination_number": 3.54, "oxygen_bond_angstrom": 2.315, "share_of_its_oxygens_on_Si": 0.6, "share_of_its_oxygens_on_Hf": 0.47}, "Sn": {"effective_coordination_number": 4.19, "oxygen_bond_angstrom": 2.021, "share_of_its_oxygens_on_Si": 0.31, "share_of_its_oxygens_on_Hf": 0.69}}, "Si_O_Si_bridges": 43, "oxygens_on_one_Si": 10, "O_O_bonds": 0}, "structure_from_the_learned_potentials": {"cell_angstrom": [10.5, 10.5, 29.0], "elements": "O O O O Si O O Si O O O Si O O Si O O Si O O O O O O O O O O Si O Si O Si O O Si O Si O O O O Si O Si O O Si O O Si Si Si O O Si O O O O O Si Si O Si Si O Si Si Si O O O O O O O O O O Hf Hf Hf Hf Hf O Hf O O Hf Hf O O O O O O O O Hf O O O Hf Hf O Hf O O Hf Hf O Hf O O Hf O O O O O O Hf O O Hf Hf Hf O O Hf Hf Hf O Hf O O O O O O O O O O O O O Sn Sn O O Sn O Ag Ag Ag Ag Sn O O O", "tags": "010000101011000010001100101101100111011101101010101010001111111000110110212121212221211122121222221122121221111222212111122112112111222211111221111111111111111111", "positions_angstrom": [[1.927, 1.31, 7.813], [7.775, 7.172, 10.073], [3.949, 4.829, 6.042], [0.362, 1.265, 5.692], [1.901, 1.433, 6.18], [4.692, 8.739, 5.557], [6.446, 6.116, 12.504], [2.369, 4.428, 6.171], [1.042, 10.463, 9.805], [0.579, 6.617, 7.615], [4.906, 5.825, 14.47], [5.763, 4.917, 13.451], [9.398, 4.539, 7.392], [5.057, 4.369, 8.242], [8.849, 8.543, 6.237], [2.846, 0.21, 5.665], [0.709, 0.394, 14.816], [0.757, 1.27, 8.929], [10.086, 7.746, 5.516], [2.122, 8.178, 6.036], [7.939, 9.742, 9.901], [0.793, 9.698, 12.299], [7.41, 8.107, 5.604], [7.438, 3.297, 8.618], [5.864, 2.58, 10.271], [5.612, 6.641, 6.851], [4.747, 8.33, 10.1], [2.215, 8.205, 10.623], [5.364, 5.053, 6.811], [9.614, 5.011, 14.244], [3.434, 3.033, 12.132], [6.166, 9.104, 7.676], [8.04, 3.655, 7.141], [2.586, 4.028, 11.127], [5.574, 8.419, 14.491], [8.692, 8.364, 9.45], [9.86, 1.13, 8.124], [0.9, 9.152, 10.764], [3.83, 1.747, 11.22], [8.715, 5.336, 11.71], [2.357, 2.89, 5.618], [8.76, 0.877, 11.871], [7.388, 6.039, 11.165], [6.804, 4.389, 6.33], [10.034, 5.293, 12.711], [1.598, 4.3, 7.627], [3.582, 9.902, 12.095], [5.981, 8.136, 6.368], [6.209, 0.389, 11.652], [1.528, 5.65, 5.417], [5.202, 1.146, 10.638], [9.491, 1.085, 6.537], [6.104, 3.845, 9.359], [8.904, 10.156, 6.086], [3.611, 9.394, 7.863], [0.962, 7.053, 6.098], [4.729, 3.866, 12.701], [0.343, 5.028, 9.732], [0.721, 2.527, 9.918], [10.133, 8.331, 10.178], [6.469, 5.072, 10.269], [7.719, 10.234, 11.468], [3.639, 8.466, 11.365], [8.875, 8.168, 7.811], [4.966, 9.235, 8.754], [0.256, 5.11, 8.13], [3.97, 7.399, 12.551], [1.024, 3.909, 10.725], [3.306, 9.262, 6.264], [4.388, 7.333, 14.135], [5.088, 0.271, 9.31], [8.444, 2.309, 6.317], [2.331, 6.659, 23.521], [2.3, 0.235, 19.966], [2.327, 1.41, 23.524], [0.902, 8.526, 16.269], [5.829, 9.099, 23.58], [7.082, 3.995, 17.243], [4.076, 1.449, 21.57], [0.594, 0.845, 17.403], [9.329, 5.288, 22.05], [4.079, 2.702, 23.154], [0.58, 7.951, 23.152], [9.591, 7.768, 17.177], [7.578, 7.952, 23.151], [2.498, 2.301, 13.239], [0.578, 1.198, 19.436], [9.368, 0.202, 19.896], [7.578, 1.452, 21.569], [0.579, 2.701, 23.152], [2.445, 7.033, 16.966], [2.33, 9.1, 23.583], [2.121, 2.691, 19.01], [0.58, 4.173, 21.764], [0.575, 1.45, 21.568], [2.329, 3.851, 23.581], [9.328, 6.656, 23.522], [7.576, 6.701, 21.567], [5.477, 0.194, 19.761], [1.055, 4.484, 18.587], [5.827, 6.658, 23.522], [9.329, 3.847, 23.575], [7.611, 1.652, 18.354], [2.331, 0.038, 22.055], [7.565, 6.707, 19.378], [5.829, 1.409, 23.524], [5.829, 5.288, 22.051], [7.785, 8.858, 12.347], [8.148, 6.312, 17.429], [8.446, 3.597, 18.782], [3.801, 1.569, 19.422], [7.578, 9.425, 21.764], [5.829, 0.038, 22.054], [9.33, 9.096, 23.575], [5.83, 3.85, 23.578], [7.72, 9.998, 18.819], [4.077, 6.699, 21.565], [0.486, 6.535, 12.535], [8.926, 9.79, 17.152], [10.191, 2.975, 19.451], [5.968, 5.382, 19.825], [4.079, 4.172, 21.764], [4.078, 7.95, 23.152], [4.307, 6.939, 18.023], [2.807, 8.815, 17.825], [7.579, 2.702, 23.152], [9.53, 0.732, 15.817], [8.47, 4.507, 15.76], [4.079, 9.423, 21.765], [2.451, 5.244, 19.902], [2.091, 10.257, 16.542], [4.782, 9.136, 18.485], [9.33, 0.038, 22.052], [0.583, 9.424, 21.765], [2.329, 5.287, 22.051], [7.578, 4.174, 21.763], [6.202, 9.689, 17.301], [8.903, 8.208, 19.05], [2.68, 4.946, 17.37], [8.983, 5.242, 19.872], [8.829, 2.542, 15.575], [9.329, 1.406, 23.524], [0.578, 6.699, 21.567], [8.799, 7.598, 15.242], [7.949, 0.043, 14.744], [0.174, 3.891, 12.09], [6.907, 4.14, 14.282], [3.753, 0.546, 17.706], [6.066, 2.263, 17.05], [7.525, 8.69, 14.281], [6.389, 8.345, 19.46], [3.24, 10.469, 14.928], [4.212, 5.108, 18.863], [3.129, 7.492, 15.133], [8.673, 2.697, 10.645], [0.65, 7.787, 14.191], [5.401, 0.323, 15.36], [7.838, 2.265, 13.327], [2.16, 0.318, 13.282], [9.778, 4.167, 17.354], [0.627, 6.457, 17.798], [4.826, 3.156, 18.585]]}, "structure_after_r2SCAN": {"cell_angstrom": [10.5, 10.5, 29.0], "elements": "O O O O Si O O Si O O O Si O O Si O O Si O O O O O O O O O O Si O Si O Si O O Si O Si O O O O Si O Si O O Si O O Si Si Si O O Si O O O O O Si Si O Si Si O Si Si Si O O O O O O O O O O Hf Hf Hf Hf Hf O Hf O O Hf Hf O O O O O O O O Hf O O O Hf Hf O Hf O O Hf Hf O Hf O O Hf O O O O O O Hf O O Hf Hf Hf O O Hf Hf Hf O Hf O O O O O O O O O O O O O Sn Sn O O Sn O Ag Ag Ag Ag Sn O O O", "tags": "010000101011000010001100101101100111011101101010101010001111111000110110212121212221211122121222221122121221111222212111122112112111222211111221111111111111111111", "positions_angstrom": [[1.927, 1.31, 7.813], [7.7, 7.186, 10.033], [3.949, 4.829, 6.042], [0.362, 1.265, 5.692], [1.901, 1.433, 6.18], [4.692, 8.739, 5.557], [6.318, 6.199, 12.453], [2.369, 4.428, 6.171], [1.009, 10.472, 9.824], [0.579, 6.617, 7.615], [4.685, 5.824, 14.367], [5.592, 4.978, 13.334], [9.398, 4.539, 7.392], [5.057, 4.369, 8.242], [8.849, 8.543, 6.237], [2.846, 0.21, 5.665], [0.476, 0.483, 14.622], [0.757, 1.27, 8.929], [10.086, 7.746, 5.516], [2.122, 8.178, 6.036], [7.89, 9.769, 9.87], [0.698, 9.591, 12.26], [7.41, 8.107, 5.604], [7.438, 3.297, 8.618], [5.85, 2.575, 10.26], [5.612, 6.641, 6.851], [4.716, 8.335, 10.087], [2.142, 8.178, 10.5], [5.364, 5.053, 6.811], [9.496, 5.071, 14.227], [3.342, 3.047, 12.02], [6.166, 9.104, 7.676], [8.04, 3.655, 7.141], [2.506, 4.076, 11.056], [5.294, 8.416, 14.393], [8.624, 8.377, 9.425], [9.86, 1.13, 8.124], [0.836, 9.113, 10.7], [3.751, 1.776, 11.094], [8.588, 5.321, 11.692], [2.357, 2.89, 5.618], [8.669, 0.884, 11.879], [7.29, 6.076, 11.135], [6.804, 4.389, 6.33], [9.892, 5.291, 12.684], [1.598, 4.3, 7.627], [3.451, 9.91, 11.998], [5.981, 8.136, 6.368], [6.121, 0.39, 11.637], [1.528, 5.65, 5.417], [5.148, 1.158, 10.596], [9.491, 1.085, 6.537], [6.096, 3.84, 9.353], [8.904, 10.156, 6.086], [3.611, 9.394, 7.863], [0.962, 7.053, 6.098], [4.627, 3.888, 12.573], [0.273, 5.037, 9.729], [0.671, 2.523, 9.931], [10.06, 8.316, 10.142], [6.4, 5.078, 10.262], [7.634, 10.243, 11.435], [3.541, 8.47, 11.273], [8.875, 8.168, 7.811], [4.966, 9.235, 8.754], [0.256, 5.11, 8.13], [3.792, 7.363, 12.431], [0.943, 3.923, 10.712], [3.306, 9.262, 6.264], [4.128, 7.316, 14.022], [5.086, 0.279, 9.274], [8.444, 2.309, 6.317], [1.951, 6.696, 23.293], [1.943, 0.261, 19.713], [1.947, 1.447, 23.296], [0.584, 8.61, 16.045], [5.449, 9.136, 23.351], [6.751, 3.981, 17.053], [3.696, 1.487, 21.341], [0.229, 0.878, 17.202], [8.95, 5.325, 21.821], [3.699, 2.74, 22.925], [0.2, 7.989, 22.923], [9.28, 7.805, 17.012], [7.198, 7.989, 22.923], [2.385, 2.306, 13.098], [0.205, 1.226, 19.244], [9.005, 0.225, 19.66], [7.198, 1.489, 21.34], [0.199, 2.739, 22.924], [2.108, 7.077, 16.788], [1.95, 9.137, 23.355], [1.734, 2.731, 18.808], [0.201, 4.21, 21.535], [0.195, 1.488, 21.339], [1.949, 3.888, 23.353], [8.948, 6.693, 23.293], [7.196, 6.739, 21.338], [5.078, 0.239, 19.553], [0.697, 4.506, 18.413], [5.447, 6.696, 23.293], [8.949, 3.885, 23.346], [7.203, 1.653, 18.202], [1.951, 0.075, 21.826], [7.198, 6.737, 19.17], [5.449, 1.447, 23.296], [5.449, 5.326, 21.822], [7.671, 8.846, 12.275], [7.811, 6.353, 17.145], [8.077, 3.599, 18.67], [3.412, 1.629, 19.261], [7.199, 9.462, 21.535], [5.449, 0.076, 21.825], [8.95, 9.133, 23.346], [5.45, 3.887, 23.35], [7.389, 10.01, 18.618], [3.697, 6.737, 21.336], [0.316, 6.574, 12.471], [8.578, 9.816, 16.938], [9.794, 2.986, 19.306], [5.62, 5.391, 19.571], [3.699, 4.21, 21.536], [3.699, 7.988, 22.923], [3.936, 6.994, 17.831], [2.476, 8.889, 17.591], [7.199, 2.74, 22.924], [9.255, 0.762, 15.61], [8.205, 4.572, 15.666], [3.699, 9.46, 21.536], [2.089, 5.302, 19.687], [1.789, 10.363, 16.369], [4.414, 9.212, 18.296], [8.951, 0.075, 21.823], [0.203, 9.462, 21.537], [1.949, 5.325, 21.823], [7.198, 4.212, 21.534], [5.834, 9.79, 17.081], [8.558, 8.211, 18.85], [2.33, 4.992, 17.178], [8.611, 5.289, 19.642], [8.577, 2.565, 15.432], [8.949, 1.443, 23.296], [0.198, 6.736, 21.339], [8.618, 7.646, 15.005], [7.558, 0.104, 14.586], [0.102, 3.927, 12.084], [6.734, 4.182, 14.146], [3.438, 0.662, 17.48], [5.691, 2.266, 16.965], [7.23, 8.714, 14.169], [6.043, 8.39, 19.178], [3.029, 10.473, 14.793], [3.839, 5.174, 18.672], [2.8, 7.46, 14.927], [8.654, 2.639, 10.56], [0.33, 7.802, 14.082], [5.178, 0.384, 15.149], [7.615, 2.353, 13.167], [1.998, 0.342, 13.143], [9.439, 4.194, 17.241], [0.29, 6.517, 17.597], [4.458, 3.196, 18.382]]}, "run_times": ["melt and quench of 2 cells with the learned potential PET-MAD, 64 runs (162 atoms): 2,588 to 4,811 s each on 4 vCPUs (AMD EPYC, Intel Xeon).", "r²SCAN relaxation, 127 runs (162 atoms): 123 to 1,212 s each on 16 vCPUs (AMD EPYC, Intel Xeon).", "HSE06 single point, 3 runs (162 atoms): 427 to 565 s each on 16 vCPUs (AMD EPYC)."]}